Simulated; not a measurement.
{"material": "amorphous B₃₁H₃₀Si₂₆N₁₃ at 1.733 g/cm³", "family": "covalent amorphous films", "design": {"base": "B", "second": "Si", "second_percent": 26, "third": "H", "third_percent": 30, "fourth": "N", "fourth_percent": 13, "packing": 75}, "nominal_atomic_percent": {"B": 31.0, "H": 30.0, "N": 13.0, "Si": 26.0}, "method": "One cell of this glass, which learned potentials quenched from the melt and DFT then relaxed. One cell's values scatter about the glass's. Springs hindered gas molecules from forming while it was hot, and where there is Si they also hinder any O from bonding to C or H. The density is an input. So fast a quench leaves far more dangling bonds than a real film has, and the composition may really crystallise or unmix. VASP then calculated the cells in r²SCAN+rVV10 at one k-point, without spin. A cell counts as relaxed if no force is over 0.15 eV/Å. A learned potential proposes how the ions follow a strain or a field, and directions in which it slides are pinned. That can leave one cell's modulus a fifth too high. The moduli are Voigt's averages, an upper bound. Neighbours are counted within 0.4 Å of the sum of their covalent radii but not across four-membered rings, and their means are over the atoms other than hydrogen. The mean bond length averages each kind of bond's median, and leaves out bonds to hydrogen. The formation energy is from the elements' crystals and molecules, whose runs had their own cutoff and k-meshes, with no correction. The electrons' responses are plain r²SCAN's. The spectrum is of independent electrons on a finer mesh, with the empty bands raised by HSE06's shift. The index is at 633 nm, from ε∞ in a finite field, with that spectrum's dispersion. A defect's absorption can pull a cell's index below √ε∞.", "check_against_measurements": {"summary": "Against measurements on deposited films, at their measured densities, this method's mean error, and its root-mean-square error in a change, were: Young's modulus 15% high and 31% (9 cases, and 4 with no value); index 31% high and 76% (10 cases, and 7 with no value); dielectric constant κ 4% low and 23% (13 cases, and 1 with no value). Over amorphous materials of all sorts, they were 1% high and 2% for 50 bond lengths, and 1% high and 13% for 53 coordination numbers. The index did no better than predicting no change. No formation energy or thermal conductivity was compared.", "properties": {"Young's modulus": {"bar": "missed, with an error in a change of 31%, against a bar of 22% and 143% for predicting no change", "least_change_taken_as_resolved": "37%"}, "dielectric constant κ": {"bar": "missed, with an error in a change of 23%, against a bar of 15% and 40% for predicting no change", "least_change_taken_as_resolved": "27%"}, "mean bond length": {"bar": "missed, with an error in a change of 2.7% among films, against a bar of 2% and 22% for predicting no change", "least_change_taken_as_resolved": "4%"}, "mean coordination number": {"bar": "missed, with an error in a change of 13% (15% among films), against a bar of 10% and 69% for predicting no change", "least_change_taken_as_resolved": "17%"}}, "failed": {"refractive index": "an error in a change of 76%, against a bar of 3.5% and 18% for predicting no change"}}, "caution": "Some of these results are doubtful; see the notes after them.", "atoms_in_the_cell": {"B": 40, "H": 38, "N": 16, "Si": 33}, "density_g_per_cm3": 1.733, "youngs_modulus_gpa": 61.518, "mean_coordination": 4.303, "mean_bond_length_angstrom": 1.883, "formation_energy_ev_per_atom": -0.134, "pressure_gpa": -0.607, "bulk_modulus_gpa": 43.964, "shear_modulus_gpa": 24.281, "hse06_gap_between_levels_at_gamma_ev": 0.752, "failures": ["It gave no response to a field. Its ε∞ was very uneven or far too large, as a level in the gap can make it, and is left out."], "structure_from_the_learned_potential": {"cubic_cell_side_angstrom": 11.582, "positions_angstrom": {"B": [[10.856, 6.854, 8.803], [4.824, 2.797, 9.766], [10.919, 11.442, 4.44], [5.371, 0.129, 8.008], [9.01, 9.287, 4.908], [8.853, 6.823, 10.946], [8.543, 5.397, 9.935], [1.893, 2.454, 4.191], [10.59, 6.614, 0.133], [10.069, 8.592, 6.113], [11.161, 4.991, 8.614], [10.053, 10.073, 3.77], [10.977, 9.863, 7.0], [5.412, 7.708, 9.889], [9.526, 5.457, 8.494], [4.102, 7.789, 7.709], [4.032, 9.196, 4.763], [3.509, 5.217, 5.088], [10.031, 4.294, 9.957], [0.774, 5.969, 9.404], [5.244, 8.12, 2.912], [10.135, 7.762, 10.266], [0.19, 8.94, 5.7], [9.197, 10.078, 6.474], [9.178, 11.043, 4.904], [0.296, 4.435, 10.119], [0.661, 5.795, 11.171], [1.902, 5.352, 4.726], [10.91, 4.773, 11.512], [6.198, 11.436, 10.275], [0.168, 9.896, 4.188], [2.919, 11.165, 7.196], [0.566, 10.678, 5.794], [3.804, 10.163, 2.501], [0.181, 7.268, 10.398], [10.587, 8.568, 4.439], [9.006, 6.972, 9.215], [9.31, 5.246, 11.46], [2.831, 3.913, 4.222], [2.7, 10.51, 0.266]], "H": [[1.781, 6.149, 8.809], [8.646, 4.731, 0.738], [8.264, 7.653, 8.577], [10.649, 7.569, 3.794], [8.322, 10.147, 7.286], [7.506, 4.836, 9.877], [11.175, 7.487, 7.874], [9.72, 7.577, 6.605], [3.025, 8.054, 7.264], [5.013, 1.642, 9.934], [11.165, 0.838, 3.817], [3.151, 6.339, 1.901], [3.117, 2.207, 1.248], [8.293, 0.196, 4.575], [11.04, 3.965, 0.917], [3.132, 5.509, 10.008], [6.349, 0.775, 7.748], [1.003, 9.806, 3.348], [7.979, 8.788, 4.569], [0.966, 3.451, 10.117], [1.92, 1.602, 8.236], [1.081, 8.195, 5.964], [11.283, 9.737, 8.143], [1.58, 5.793, 0.339], [2.438, 5.555, 5.93], [3.885, 9.301, 5.93], [7.101, 0.567, 9.949], [3.241, 3.849, 3.087], [9.649, 9.991, 2.549], [1.614, 10.706, 11.381], [6.284, 6.057, 4.966], [0.892, 8.215, 10.538], [3.114, 4.378, 8.169], [10.656, 7.068, 1.238], [1.54, 6.348, 4.188], [2.765, 1.047, 10.393], [10.068, 8.954, 10.321], [10.065, 5.208, 3.627]], "N": [[5.3, 10.99, 9.244], [3.688, 9.829, 11.121], [3.53, 10.213, 3.894], [4.3, 0.15, 7.055], [4.733, 3.645, 10.881], [4.477, 8.377, 8.981], [4.828, 9.227, 2.012], [1.995, 11.207, 6.07], [6.007, 8.354, 11.07], [5.013, 6.926, 6.995], [4.743, 8.061, 4.254], [5.634, 6.275, 9.648], [6.077, 11.088, 0.103], [2.143, 1.197, 3.584], [2.602, 10.689, 8.573], [2.998, 10.996, 1.601]], "Si": [[7.117, 0.379, 1.231], [8.729, 1.589, 0.084], [5.843, 5.727, 7.987], [4.34, 3.432, 5.713], [1.883, 0.554, 9.294], [2.145, 0.89, 1.894], [6.167, 2.369, 2.378], [0.635, 3.761, 4.931], [10.166, 2.66, 1.636], [10.387, 0.151, 6.399], [4.359, 5.718, 1.305], [5.199, 9.595, 0.344], [0.002, 0.985, 0.982], [9.634, 2.351, 9.634], [6.264, 2.529, 4.75], [8.33, 3.309, 5.677], [7.445, 7.775, 0.381], [4.45, 3.369, 1.041], [8.467, 9.931, 1.353], [9.977, 11.14, 0.026], [6.373, 6.579, 2.108], [4.951, 6.614, 5.273], [11.308, 0.796, 10.183], [8.055, 5.118, 7.158], [2.888, 0.053, 4.648], [9.676, 2.17, 7.277], [9.351, 3.903, 3.558], [4.634, 1.081, 5.609], [4.481, 3.79, 7.993], [3.909, 9.946, 9.427], [11.457, 3.657, 7.115], [7.245, 4.448, 2.735], [4.455, 5.402, 10.617]]}}, "structure_relaxed_by_dft": {"cubic_cell_side_angstrom": 11.582, "positions_angstrom": {"B": [[10.878, 6.774, 8.818], [4.829, 2.87, 9.666], [10.856, 11.501, 4.505], [5.386, 0.117, 8.034], [8.969, 9.293, 4.943], [8.855, 6.867, 10.949], [8.497, 5.449, 10.011], [1.933, 2.487, 4.149], [10.639, 6.637, 0.133], [10.057, 8.581, 6.127], [11.122, 4.935, 8.685], [9.989, 10.131, 3.812], [10.964, 9.847, 7.023], [5.456, 7.786, 9.796], [9.508, 5.42, 8.553], [4.109, 7.83, 7.633], [4.103, 9.176, 4.752], [3.408, 5.214, 4.948], [10.006, 4.301, 10.033], [0.805, 5.879, 9.451], [5.272, 8.087, 2.881], [10.191, 7.747, 10.254], [0.17, 8.966, 5.693], [9.177, 10.057, 6.525], [9.116, 11.059, 4.979], [0.312, 4.385, 10.184], [0.716, 5.747, 11.185], [1.761, 5.18, 4.616], [10.904, 4.791, 0.003], [6.167, 11.463, 10.319], [0.113, 9.963, 4.209], [2.909, 11.168, 7.204], [0.546, 10.716, 5.813], [3.716, 10.026, 2.49], [0.208, 7.238, 10.39], [10.546, 8.61, 4.439], [8.981, 6.955, 9.244], [9.354, 5.306, 11.485], [2.951, 3.843, 4.012], [2.583, 10.379, 0.229]], "H": [[1.803, 6.03, 8.829], [8.639, 4.837, 0.834], [8.259, 7.652, 8.596], [10.619, 7.634, 3.762], [8.307, 10.099, 7.341], [7.458, 4.886, 10.016], [11.205, 7.38, 7.871], [9.732, 7.555, 6.609], [3.032, 8.112, 7.198], [4.914, 1.705, 9.842], [11.077, 0.917, 3.895], [3.258, 6.337, 1.891], [3.311, 2.611, 0.971], [8.217, 0.211, 4.692], [11.046, 4.057, 1.052], [3.241, 5.55, 9.968], [6.373, 0.752, 7.775], [0.943, 9.886, 3.348], [7.937, 8.787, 4.615], [0.967, 3.382, 10.189], [1.936, 1.635, 8.201], [1.076, 8.224, 5.913], [11.291, 9.717, 8.16], [1.65, 5.75, 0.335], [2.39, 5.524, 5.76], [4.055, 9.338, 5.921], [7.082, 0.581, 9.994], [3.771, 3.878, 3.121], [9.615, 10.075, 2.579], [1.526, 10.609, 11.295], [6.2, 5.924, 4.862], [0.953, 8.168, 10.494], [3.021, 4.432, 8.108], [10.717, 7.116, 1.227], [1.419, 6.19, 4.068], [2.788, 1.093, 10.375], [10.107, 8.944, 10.272], [10.123, 5.358, 3.724]], "N": [[5.287, 11.012, 9.287], [3.647, 9.814, 11.101], [3.524, 10.162, 3.89], [4.319, 0.116, 7.07], [4.949, 3.741, 10.769], [4.499, 8.438, 8.891], [4.795, 9.172, 1.982], [1.991, 11.209, 6.075], [6.019, 8.417, 11.01], [4.985, 6.926, 6.917], [4.758, 8.017, 4.222], [5.68, 6.368, 9.559], [6.021, 11.127, 0.154], [2.149, 1.131, 3.567], [2.578, 10.728, 8.578], [2.772, 10.744, 1.623]], "Si": [[7.056, 0.435, 1.289], [8.757, 1.538, 0.145], [5.831, 5.748, 7.919], [4.26, 3.374, 5.64], [1.894, 0.608, 9.288], [1.74, 0.428, 2.107], [6.28, 2.481, 2.357], [0.506, 3.63, 4.994], [10.097, 2.744, 1.771], [10.356, 0.143, 6.473], [4.462, 5.739, 1.265], [5.161, 9.604, 0.332], [11.475, 1.083, 0.977], [9.588, 2.37, 9.712], [6.246, 2.496, 4.77], [8.253, 3.28, 5.773], [7.415, 7.787, 0.343], [4.573, 3.426, 0.924], [8.414, 10.002, 1.343], [10.04, 11.097, 0.039], [6.471, 6.565, 2.11], [4.893, 6.556, 5.21], [11.301, 0.797, 10.186], [8.027, 5.024, 7.24], [2.925, 0.021, 4.664], [9.571, 2.133, 7.38], [9.694, 3.928, 3.867], [4.65, 1.05, 5.632], [4.395, 3.866, 7.92], [3.89, 9.969, 9.407], [11.322, 3.66, 7.138], [7.718, 4.454, 2.497], [4.575, 5.475, 10.569]]}}, "notes_on_the_results": {"known_limit": "A later test found that the cells of amorphous B₃₁H₃₀Si₂₆N₁₃ at 1.733 g/cm³ (a packing of 75) have partly unmixed. On average, Si is 47% of the atoms in a cell's richer half and 10% in the other, where a random mix would give about 32% and 20%. The means over the cells may therefore depend on their size, and needn't be a uniform film's. "}, "run_times": ["melt and quenches on learned NEPs in LAMMPS, and an anneal on PET-MAD-S 1.6, 6 runs (127 atoms): 6,360 to 8,201 s each on 4 vCPUs (AMD EPYC).", "r²SCAN+rVV10 relaxation in VASP, 6 runs (127 atoms): 679 to 1,544 s each on 16 vCPUs (AMD EPYC, Intel Xeon).", "r²SCAN response to a field in VASP, 4 runs (127 atoms): 794 to 2,305 s each on 16 vCPUs (AMD EPYC, Intel Xeon).", "r²SCAN+rVV10 force constants in VASP, 3 runs (127 atoms): 676 to 980 s each on 16 vCPUs (AMD EPYC, Intel Xeon).", "r²SCAN+rVV10 elastic constants in VASP, 6 runs (127 atoms): 693 to 1,803 s each on 16 vCPUs (AMD EPYC, Intel Xeon).", "HSE06 levels in VASP, 4 runs (127 atoms): 98 to 156 s each on 16 vCPUs (AMD EPYC, Intel Xeon).", "r²SCAN optical spectrum in VASP, 4 runs (127 atoms): 503 to 842 s each on 16 vCPUs (AMD EPYC).", "r²SCAN+rVV10 force constants in VASP, with no result: 645 s on 16 vCPUs (AMD EPYC)."]}